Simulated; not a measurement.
{"formula": "TiTaCo", "space_group": "Fmmm", "property": "relaxed structure and formation energy", "method": {"name": "r²SCAN", "program": "dft", "known_error": "On alloys and other crystals with few anions or none in our tests, it missed measured formation enthalpies by 0.05 eV per atom and volumes by 1.5% on average. Its competing phases and elements may have used any of our builds. Put on one zero, their energies agreed within 0.13 meV per atom in nine of ten, but about one magnetic run in fifty ended in another state."}, "notes": ["A learned potential took the relaxation's first steps, and DFT finished it. No distortion of lower symmetry was looked for, except any that an order of spins or orbitals brings, so the crystal may be unstable against one.", "The values with spin–orbit coupling rest on a further run, with no atom moved and the spins started along c. All the others leave it out.", "The hull is built from a list of measured and predicted phases of these elements, in the same method. Most of those were relaxed by a learned potential and then loosely by DFT, which in a few left the potential's cell as it was.", "In our tests the cohesive energies of 22 transition metals missed by 0.4 eV per atom on average, and a compound carries its elements' errors in proportion.", "The states at the Fermi level are averaged over about 0.1 eV.", "The formation energy is relative to ω-Ti (lower in r²SCAN than its usual form), bcc Ta and ferromagnetic fcc Co (lower in r²SCAN than its usual form).", "r²SCAN puts the magnetic metals Cr, Fe and Co too low in energy beside many of their compounds, so one that has been made can seem unstable, most of all where that element is among its competing phases. In our tests, the formation energies of CoSb, Co₂P, Zr₂Co, HfCo₂, FeGe, FeSi and Cr₃Si lay about 0.1 to 0.2 eV per atom above measured ones, but those of Pt's alloys with Cr or Fe (CrPt₃, FePt, FePt₃ and Fe₃Pt) lay about as far below."], "caution": "Some of these results are doubtful; see the notes after them.", "structure": {"cell": {"a": 5.038, "b": 8.389, "c": 8.493}, "sites": [["Ti", "8i", 0, 0, 0.1657], ["Ta", "8h", 0, 0.3366, 0], ["Co", "8f", 0.25, 0.25, 0.25]], "relaxed_in": "r²SCAN", "before_relaxation": {"source": "a calculated one from the Alexandria database", "space_group": "Fmmm", "cell": {"a": 5.034, "b": 8.4, "c": 8.602}, "sites": [["Ti", "8i", 0, 0, 0.1636], ["Ta", "8h", 0, 0.3367, 0], ["Co", "8f", 0.25, 0.25, 0.25]]}}, "values": {"formation_energy_eV_per_atom": -0.166, "energy_above_hull_meV_per_atom": 109, "cohesive_energy_eV_per_atom": 5.95, "band_gap_eV": 0.0, "states_at_fermi_level_per_eV_per_atom": 0.88, "unenhanced_sommerfeld_coefficient_mJ_per_K2_per_mol_of_atoms": 2.07, "density_g_per_cm3": 10.65, "volume_Å3_per_atom": 14.96, "magnetic_order": "ferromagnetic", "kind_of_order_is_decided_in_this_method": false, "net_moment_μB_per_formula_unit": 0.2, "formation_energy_with_spin_orbit_eV_per_atom": -0.171, "band_gap_with_spin_orbit_eV": 0.0, "states_at_fermi_level_with_spin_orbit_per_eV_per_atom": 0.87, "dimensions_of_bonding": 3, "is_polar": false, "nearest_neighbours_Å": {"Co–Co": 2.52, "Ti–Co": 2.55, "Ta–Co": 2.57}, "neighbours": {"Ti": "4 Co at 2.55 Å, 3 Ti (1 at 2.81 and 2 at 2.90 Å) and 8 Ta (2 at 3.15, 2 at 3.16 and 4 at 3.19 Å)", "Ta": "4 Co at 2.57 Å, 3 Ta (1 at 2.74 and 2 at 2.91 Å) and 8 Ti (2 at 3.15, 2 at 3.16 and 4 at 3.19 Å)", "Co": "2 Co at 2.52 Å, 4 Ti at 2.55 Å and 4 Ta at 2.57 Å"}, "lowest_mixture_of_other_formulas": [{"formula": "TiCo", "space_group": "Pm-3m", "share_of_atoms": 0.667, "formation_energy_eV_per_atom": -0.408, "structure_is_from": "the Materials Project"}, {"formula": "Ta", "space_group": "P-42_1m", "share_of_atoms": 0.333, "formation_energy_eV_per_atom": -0.01, "lies_below_the_elements_reference": true, "structure_is_from": "the Materials Project"}], "energy_above_that_mixture_meV_per_atom": 109}, "notes_on_the_results": {"notes": ["Learned potentials relaxed some other structures of this formula and put them higher, and DFT didn't calculate them. The nearest is in space group Amm2, and is estimated to lie about 85 meV per atom higher.", "The relaxed crystal is itself among the listed phases, one from Alexandria.", "The magnetic order is undecided, since the lowest states are too close to rank with confidence. DFT often gives a metal weak moments that the real one lacks, so this one's may not be real."]}, "run_times": {"relaxation_and_ground_state": ["The learned potential PET-OMat, first guess at the structure, which DFT may not use (6 atoms): 8 s on 4 vCPUs (AMD EPYC).", "r²SCAN single point, 6 runs (6 atoms): from 11 s (8×8×8 k-mesh, light settings) to 41 s (10×10×10 k-mesh, spin-polarised) on 4 vCPUs (AMD EPYC), summing to 2.3 min.", "r²SCAN single point, 4 runs (12 atoms, 256 k-points, spin-polarised, light settings): 15 to 20 s each on 16 vCPUs (AMD EPYC), summing to 71 s.", "r²SCAN relaxation, 2 runs (6 atoms): 17 s (10×10×10 k-mesh, 6 steps) and 21 s (8×8×8 k-mesh, spin-polarised, 8 steps) on 16 vCPUs (AMD EPYC).", "r²SCAN single point with band energies (6 atoms, 10×10×10 k-mesh, bands at 365 k-points, spin-polarised): 17 s on 16 vCPUs (AMD EPYC).", "r²SCAN single point with density of states (6 atoms, 6×6×6 k-mesh, 12×12×12 k-mesh for the density of states, spin-polarised): 11 s on 16 vCPUs (AMD EPYC).", "r²SCAN+SOC single point with density of states (6 atoms, 6×6×6 k-mesh, 12×12×12 k-mesh for the density of states): 28 s on 16 vCPUs (AMD EPYC).", "Together these used 54 vCPU-minutes."]}}